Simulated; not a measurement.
{"formula": "PbZrO3", "space_group": "Pm-3m", "property": "relaxed structure and formation energy", "method": {"name": "r²SCAN", "program": "dft", "known_error": "On oxides and halides in our tests, it missed measured formation enthalpies by 0.07 eV per atom and volumes by 1% on average. Its competing phases and elements may have used one too. Put on one zero, their energies agreed within 0.13 meV per atom in nine of ten, but about one magnetic run in fifty ended in another state."}, "notes": ["A learned potential took the relaxation's first steps, and DFT finished it. No distortion of lower symmetry was looked for, except any that an order of spins or orbitals brings, so the crystal may be unstable against one.", "The values with spin–orbit coupling rest on a further run, with no atom moved. All the others leave it out. In our tests on four compounds of Pb, formation energies lay 0.12 eV per atom below measured enthalpies on average without the coupling, and 0.03 below with it.", "The hull is built from a list of measured and predicted phases of these elements, in the same method. Most of those were relaxed by a learned potential and then loosely by DFT, which in a few left the potential's cell as it was.", "In our tests the cohesive energies of 22 transition metals missed by 0.4 eV per atom on average, and a compound carries its elements' errors in proportion.", "Without spin–orbit coupling, which lowers free atoms of Tl, Pb, Bi and Po, the cohesive energy is too high.", "The formation energy is relative to fcc Pb, ω-Zr (lower in r²SCAN than its usual form) and O₂ molecules.", "The gap in r²SCAN is typically 20 to 30% too narrow, by our tests.", "With spin–orbit coupling a gap in r²SCAN is usually too narrow, so it needn't be nearer the real one than the gap without."], "structure": {"cell": {"a": 4.16}, "sites": [["Pb", "1a", 0, 0, 0], ["Zr", "1b", 0.5, 0.5, 0.5], ["O", "3c", 0, 0.5, 0.5]], "relaxed_in": "r²SCAN", "before_relaxation": {"source": "a calculated one from the Materials Project", "space_group": "Pm-3m", "cell": {"a": 4.209}, "sites": [["Pb", "1a", 0, 0, 0], ["Zr", "1b", 0.5, 0.5, 0.5], ["O", "3c", 0, 0.5, 0.5]]}}, "values": {"formation_energy_eV_per_atom": -2.653, "energy_above_hull_meV_per_atom": 92, "cohesive_energy_eV_per_atom": 6.06, "band_gap_eV": 2.85, "gap_is_direct": false, "least_direct_gap_eV": 2.88, "density_g_per_cm3": 7.99, "volume_Å3_per_atom": 14.39, "magnetic_order": "none", "formation_energy_with_spin_orbit_eV_per_atom": -2.584, "band_gap_with_spin_orbit_eV": 2.48, "least_direct_gap_with_spin_orbit_eV": 2.49, "dimensions_of_bonding": 3, "is_polar": false, "nearest_neighbours_Å": {"Zr–O": 2.08, "Pb–O": 2.94}, "neighbours": {"Pb": "12 O at 2.94 Å [PbO₁₂ cuboctahedron]", "Zr": "6 O at 2.08 Å [ZrO₆ octahedron]", "O": "2 Zr at 2.08 Å (180° apart) and 4 Pb at 2.94 Å"}, "shortest_distances_of_other_pairs_Å": {"Pb–Zr": 3.6}, "lowest_mixture_of_other_formulas": [{"formula": "ZrO2", "space_group": "P2_1/c", "share_of_atoms": 0.6, "formation_energy_eV_per_atom": -3.742, "structure_is_from": "the Materials Project"}, {"formula": "PbO", "space_group": "P4/nmm", "share_of_atoms": 0.4, "formation_energy_eV_per_atom": -1.248, "structure_is_from": "the Materials Project"}], "energy_above_that_mixture_meV_per_atom": 92}, "measured": ["Measured: density 7.9826 g/cm³ (cubic perovskite, 520 K, X-ray density from lattice constant).", "Measured on ZrPbO3 (Pbam): volume 14.27 Å³/atom (100 K, diffraction).", "Measured on ZrPbO3 (Pbam): volume 14.25 Å³/atom (300 K, diffraction)."], "notes_on_the_results": {"notes": ["Through its 12 O, Pb shares faces with 6 Pb and 8 Zr, and corners with 12 Pb. Through its 6 O, Zr shares faces with 8 Pb, and corners with 6 Zr (Zr–O–Zr 180°).", "Another structure of this formula, a measured one (COD 2003071) in space group Pbam, lies 58 meV per atom below the crystal. That structure has a formation energy of −2.710 eV per atom and 14.4 Å³ per atom, and is listed with 40 atoms in its primitive cell. On its own mesh of k-points, that structure's gap is 3.3 eV in r²SCAN.", "No moments survive from a start with parallel spins.", "The band gap is indirect, from M to X. The least direct gap lies at X."]}, "run_times": {"relaxation_and_ground_state": ["r²SCAN single point, 3 runs (5 atoms): from 3 s (500 k-points) to 7 s (128 k-points, spin-polarised) on 4 vCPUs (Intel Xeon), summing to 13 s.", "r²SCAN relaxation (5 atoms, 128 k-points, 4 steps): 11 s on 4 vCPUs (Intel Xeon).", "r²SCAN single point with band energies, 3 runs (5 atoms, 128 k-points): from 4 s (bands at 19 k-points) to 5 s (bands at 7 k-points) on 4 vCPUs (Intel Xeon), summing to 14 s.", "r²SCAN+SOC single point with band energies, 2 runs (5 atoms, 5×5×5 k-mesh): 4 s (with a search for the band edges over many further k-points) and 10 s (bands at 9 k-points) on 4 vCPUs (Intel Xeon).", "Together these used 3.5 vCPU-minutes."]}}